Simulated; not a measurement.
{"formula": "Sc4NiPt2", "space_group": "R-3m", "property": "plasma frequency and Fermi velocity", "method": {"name": "r²SCAN", "program": "The DFT code and BoltzTraP2 26.3.1", "known_error": "In our tests on 28 metals, its plasma frequencies missed the measured ones by 13% in the median and were mostly too high, most of all in the magnets Fe and FeSn, at 1.7 and 2.6 times the measured."}, "notes": ["BoltzTraP2 interpolated the bands from 169 irreducible k-points. The sums over the Fermi surface are at 300 K, without spin–orbit coupling. The plasma frequency is Drude's, unscreened. All electrons are taken to have one mean free path λ, which isn't calculated. Correlations that make electrons heavier are left out."], "values": {"plasma_frequency_eV": 3.47, "rms_fermi_velocity_1e5_m_per_s": 4.05, "resistivity_times_mean_free_path_1e-16_ohm_m2": 17.5, "lowest_plasma_frequency_eV": 3.2, "highest_plasma_frequency_eV": 3.59, "resistivity_times_mean_free_path_along_best_axis_1e-16_ohm_m2": 16.3, "resistivity_times_mean_free_path_along_worst_axis_1e-16_ohm_m2": 20.4}, "structure": {"cell": {"a": 4.554, "c": 22.183}, "sites": [["Sc", "6c", 0, 0, 0.1256], ["Sc", "6c", 0, 0, 0.3762], ["Ni", "3a", 0, 0, 0], ["Pt", "6c", 0, 0, 0.2517]], "relaxed_in": "r²SCAN", "starting_structure": "a calculated one from the Alexandria database"}, "ground_state": {"method": "r²SCAN", "program": "dft", "energy_above_hull_meV_per_atom": 9, "magnetic_order": "none"}, "notes_on_the_results": {"notes": ["The plasma frequency is 3.59 eV in the ab plane and 3.20 along c, with a root mean square of 3.47. On their own k-mesh, these sums have 0.53 states per eV and atom at the Fermi level.", "The resistivity times λ is 16.3 × 10⁻¹⁶ Ω m² in the ab plane and 20.4 along c, with a harmonic mean of 17.5."]}, "run_times": {"this_property": ["r²SCAN single point with band energies, 2 runs (7 atoms, 392 k-points): 14 s (bands at 58 k-points) and 20 s (bands at 169 k-points) on 4 vCPUs (AMD EPYC).", "r²SCAN single point with band energies (7 atoms, 392 k-points, bands at 320 k-points): 12 s on 16 vCPUs (AMD EPYC).", "BoltzTraP2, band interpolation and Boltzmann transport, 2 runs (7 atoms, 4 bands): 5 s (58 irreducible k-points) and 5 s (169 irreducible k-points) on 4 vCPUs (AMD EPYC).", "Together these used 6.1 vCPU-minutes."]}}